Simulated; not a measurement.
{"formula": "Hf2GaN", "space_group": "P6_3/mmc", "property": "phonon-limited electrical resistivity", "method": {"name": "Harmonic phonons and their coupling to the electrons by linear response in r²SCAN, without spin–orbit coupling, and then the Boltzmann equation, whose result our own script scales to the converged plasma energy", "program": "dft", "known_error": "In our tests it gave 0.35 to 1.6 times the measured resistivities of 37 compounds, and typically 0.85 times."}, "notes": ["The mesh of phonons stands for a supercell 13 Å wide. The electrons' smearing of 0.4 eV, with which the phonons were calculated, can hide a weak charge-density wave. For the sums over the Fermi surface, the phonons and their coupling were interpolated onto a much denser mesh.", "The resistivity that is given without an axis is the inverse of the conductivity's mean over directions, the mean free path is a mean too, and the plasma energy a root mean square.", "The wire is a square one along the best of three directions at right angles, whose walls scatter every electron diffusely. Wires in other directions may differ: in our two tests on cubic metals, they gave up to 7% more in NiAl, and about twice as much in ReO₃.", "In our tests on 20 superconductors, λ in r²SCAN was typically 1.5 times the value inferred from experiment."], "caution": "Some of these results are doubtful; see the notes after them.", "values": {"resistivity_300K_microohm_cm": 22, "resistivity_by_axis_300K_microohm_cm": {"a": 21, "c": 26}, "resistivity_rise_300K_percent_per_K": 0.38, "resistivity_77K_microohm_cm": 3.6, "resistivity_of_8nm_wire_along_best_of_three_axes_300K_microohm_cm": 36, "current_weighted_mean_free_path_300K_nm": 7.7, "drude_lifetime_300K_fs": 11, "electronic_thermal_conductivity_by_wiedemann_franz_300K_W_per_m_K": 33, "plasma_energy_eV": 4.4, "plasma_energy_by_axis_eV": {"a": 4.6, "c": 4.0}, "root_mean_square_fermi_speed_1e6_m_per_s": 0.63, "states_of_both_spins_at_fermi_level_per_eV_per_atom": 0.3, "electron_phonon_coupling_lambda": 0.39, "transport_electron_phonon_coupling": 0.41, "phonon_energy_below_which_half_of_the_transport_coupling_lies_meV": 16, "phonon_energy_below_which_half_of_the_resistivity_at_77K_lies_meV": 12}, "structure": {"cell": {"a": 3.205, "c": 13.829}, "sites": [["Hf", "4f", "1/3", "2/3", 0.5914], ["Ga", "2c", "1/3", "2/3", 0.25], ["N", "2a", 0, 0, 0]], "relaxed_in": "r²SCAN", "starting_structure": "a calculated one, made by putting other elements into a structure from the Materials Project or the Crystallography Open Database and relaxing it with the learned potential PET-OMat"}, "ground_state": {"method": "r²SCAN", "program": "dft", "energy_above_hull_meV_per_atom": 46, "magnetic_order": "none"}, "notes_on_the_results": {"notes": ["In μΩ cm, the resistivity is 1207 times the transport coupling, λ_tr, over the square of the plasma energy in eV, times 0.93 for how fully 300 K excites the phonons, and times 0.97 for the rest: the current favours the states that scatter least, and the bands change within kT of the Fermi level. The rise with temperature and the value at 77 K are by Ziman's formula, which at 77 K lay 10 to 80% above the full Boltzmann equation in our tests.", "The mean free path isn't scaled to the converged plasma energy, and its convergence with the mesh for the Fermi surface wasn't checked. With an eighth of the points on the mesh for the Fermi surface, the resistivity comes out 3% lower, and changes by up to 3% along single directions, and the wire's differs by 4%. The full mesh's density of states is within 3% of the converged one. The phonons' own mesh wasn't refined. At q = (0, 0, 0.5) and q = (0.5, 0, 0.5) in the reciprocal axes of the cell that is given, where a distortion would double the primitive cell, the phonons are merely interpolated, so an instability there could be missed."]}, "run_times": {"this_property": ["r²SCAN single point (8 atoms, 98 k-points): 7 s on 4 vCPUs (Intel Xeon Platinum 8259CL).", "r²SCAN single point (8 atoms, 900 k-points): 5 s on 16 vCPUs (AMD EPYC).", "r²SCAN relaxation (8 atoms, 432 k-points, 4 steps): 8 s on 4 vCPUs (Intel Xeon 6975P-C).", "r²SCAN DFPT electron–phonon coupling with its ground state, Boltzmann resistivity and Eliashberg equations (8 atoms, 432 k-points, 16-point q-mesh, 8,192-point fine k- and q-mesh): 33 min on 60 vCPUs (Intel Xeon).", "Together these used 33 vCPU-hours."]}}